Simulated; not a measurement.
{"formula": "CdCr2S4", "space_group": "Fd-3m", "property": "the electronic and static permittivities, Born charges and optical vibrations at Γ", "method": {"name": "the dielectric response, starting from the crystal as relaxed in PBEsol", "program": "our DFT code", "run_in": "PBEsol", "as_run": ["Our DFT code calculated the response to a field and the vibrations at Γ by perturbation theory in PBEsol, for the relaxed crystal, in its magnetic order. The k-mesh may be coarse for the vibrations. It wasn't refined further, since a small error in their forces would change the static permittivity by under 4%."], "by_quantity": ["birefringence: PBEsol, of the electrons alone, at long wavelengths; in size", "refractive index: PBEsol, of the electrons alone, at long wavelengths"], "in_general": "Perturbation theory gives the electronic permittivity and, except in most magnets, the Born charges. Where it can't take the ground state's functional, another stands in. Harmonic vibrations give the ions' part. Against measurements, r²SCAN's electronic permittivity was typically 5% off (HSE06's 2%), at worst 31% high or 66% low, and the top frequency 3%. Across 120 crystals, r²SCAN's static permittivity was typically 4% off below 20, and 21% above. Our DFT code gives the electrons' response and force constants. A repeat uses VASP. Our own scripts take slopes where runs give only forces or Berry phases, impose symmetry and sum rules, find the modes, and apply Gonze and Lee's formulas.", "caveats": ["In our tests r²SCAN's ε∞ was 7% above measurement in GaAs, but 29% in Cu₂O, whose band edge has d states."]}, "caution": "Some of these results are doubtful; see the notes after them.", "values": {"electronic_permittivity": 10.98, "static_permittivity": 13.8, "refractive_index": 3.313, "birefringence": 0, "lowest_optical_vibration_at_Γ_in_cm⁻¹": 96, "highest_vibration_at_Γ_without_the_longitudinal_shift_in_cm⁻¹": 382, "highest_vibration_at_Γ_with_the_longitudinal_shift_in_cm⁻¹": 382}, "structure": {"origin_choice": 2, "cell": {"a": 10.15}, "sites": [["Cd", "8a", 0.125, 0.125, 0.125], ["Cr", "16d", 0.5, 0.5, 0.5], ["S", "32e", 0.266, 0.266, 0.266]], "relaxed_in": "PBEsol", "starting_structure": "a measured one from the Crystallography Open Database"}, "notes_on_the_results": {"notes": ["Our DFT code calculated the response to a field and the vibrations at Γ by perturbation theory in PBEsol, for the relaxed crystal, in its magnetic order. The k-mesh may be coarse for the vibrations. It wasn't refined further, since a small error in their forces would change the static permittivity by under 4%.", "Electronic permittivity ε∞, with the ions held: 10.98. Well below the gap and above the vibrations, the mean gives a refractive index of 3.313. In PBEsol, whose gaps are usually too narrow, the least direct gap is only 0.59 eV, so the index and the figures that follow from it may be too large. In our tests r²SCAN's ε∞ was 7% above measurement in GaAs, but 29% in Cu₂O, whose band edge has d states.", "Born charges in e, as means over directions: Cd +2.20, Cr +2.20 (principal values +1.38, +1.38 and +3.84), S −1.65.", "Static permittivity, with the ions free and the cell held: 13.8. Of the 2.84 that the ions add to the mean, 1.80 comes from the vibration at 317 cm⁻¹ (kinetic energy 53% Cr and 47% S), 0.57 from that at 101 cm⁻¹ (52% Cd, 25% S and 23% Cr) and 0.28 from that at 359 cm⁻¹ (67% S and 31% Cr). The polar vibrations' mean frequency, weighted by what each adds and taken over inverse squares, is 190 cm⁻¹.", "Optical vibrations at Γ, without the longitudinal shift, in cm⁻¹: 96 (×3), 101* (×3), 122 (×3), 201 (×2), 233 (×3), 242* (×3), 252 (×2), 273 (×3), 295 (×3), 297 (×2), 304, 317* (×3), 340 (×3), 359* (×3), 374, 382. Those marked * are infrared-active. The lowest one's kinetic energy is 92% Cd, and the highest one's 100% S. With the field that a long polar wave brings, the polar vibrations reach 368 cm⁻¹ at most, so the highest frequency is still the 382 of one that isn't polar."], "on_the_method": {"caveats": ["In PBEsol, whose gaps are usually too narrow, the least direct gap is only 0.59 eV, so the index and the figures that follow from it may be too large."]}}, "run_times": {"this_calculation": ["Our DFT code, PBEsol DFPT Γ-point phonons, permittivity and Born charges with their ground state (14 atoms, 6×6×6 k-mesh, 10×10×10 k-mesh for the field's response in a reduced basis, spin-polarised): 5.4 min on 16 vCPUs (AMD EPYC)."]}}